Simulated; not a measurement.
{"formula": "Li2Pd", "space_group": "P6/mmm", "property": "Bader charges", "method": {"name": "r²SCAN, with Bader's analysis of the density", "program": "our DFT code", "known_error": "In our tests on over 100 crystals, our DFT code's and VASP's mean charges of an element differed by 0.01 e in the median, and by about 0.3 e at most, in perchlorates, where our DFT code's match a calculation with all the electrons."}, "notes": ["A Bader charge is not an oxidation state: in a salt it's usually smaller, and in an alloy it also counts how the atoms share the space.", "Our own script averages the atoms' charges, and gives any maximum of the density on a bond between two like atoms of a non-metal or metalloid to those atoms.", "Electrons between the atoms, as in an electride, count as an atom's unless the density has a maximum there."], "structure": {"cell": {"a": 4.224, "c": 2.682}, "sites": [["Li", "2c", "1/3", "2/3", 0], ["Pd", "1b", 0, 0, 0.5]], "relaxed_in": "r²SCAN", "starting_structure": "a measured one from the Crystallography Open Database"}, "values": {"mean_charges_e": {"Li": 0.84, "Pd": -1.69}, "mean_basin_volumes_Å3": {"Li": 3.6, "Pd": 34.3}}, "ground_state": {"method": "r²SCAN", "program": "our DFT code", "energy_above_hull_meV_per_atom": 0, "magnetic_order": "none"}, "run_times": {"this_property": ["Our DFT code, r²SCAN single point with Bader charges (3 atoms, 6,400 k-points): 7 s on 4 vCPUs (AMD EPYC)."]}}